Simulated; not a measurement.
{"formula": "BaAgW2O8", "space_group": "P-1", "property": "lattice thermal conductivity", "of": {"temperature_K": 300}, "method": {"name": "harmonic phonons by finite displacements in r²SCAN", "program": "Our DFT code for the forces and phonopy 4.13 for the interpolation, with our own scripts for the force constants and sums", "known_error": "In our tests of r²SCAN, 11 of 136 crystals with a measured structure had an imaginary mode, and in 7 crystals whose lowest mode was at 20i to 73i cm⁻¹, VASP's lay within 9 cm⁻¹ of it."}, "notes": ["Wavevectors q are in the reciprocal axes of the conventional cell.", "The values leave out spin–orbit coupling.", "The remaining notes are on the crystal's structure and ground state.", "r²SCAN can choose the wrong magnetic order, or give one to a crystal that really has none."], "caution": "The crystal's structure or ground state is in some doubt; see the notes after the results.", "structure": {"cell": {"a": 4.965, "b": 6.244, "c": 6.738, "alpha": 108.26, "beta": 91.32, "gamma": 110.83}, "sites": [["Ag", "1a", 0, 0, 0], ["Ba", "1f", 0.5, 0, 0.5], ["W", "2i", 0.2476, 0.5222, 0.8453], ["O", "2i", 0.1355, 0.676, 0.1601], ["O", "2i", 0.2258, 0.7853, 0.797], ["O", "2i", 0.285, 0.3461, 0.5961], ["O", "2i", 0.3519, 0.3113, 0.0043]], "relaxed_in": "r²SCAN", "starting_structure": "a calculated one from the Alexandria database"}, "values": {"conductivity_W_per_m_K": null}, "ground_state": {"method": "r²SCAN", "program": "our DFT code", "energy_above_hull_meV_per_atom": 40, "magnetic_order": "antiferromagnetic"}, "notes_on_the_results": {"notes": ["No conductivity was calculated, since the Boltzmann equation needs every phonon to be real.", "There are imaginary modes at 1 of the 8 wavevectors that were calculated. The lowest calculated mode is 18i cm⁻¹ at q = (1/2, 1/2, 1/2). It has 40% of its kinetic energy on Ba, 29% on W and 27% on O. O moves furthest. So the crystal would probably distort at 0 K, unless zero-point motion prevents it. Heat can make such a structure stable, which harmonic phonons can't show. The interpolation between the waves goes down to 32i cm⁻¹, which may be its own error.", "The remaining notes are on the crystal's structure and ground state.", "Without a U, the gap in r²SCAN of a compound with moments on an open d shell can be several times too narrow."]}, "run_times": {"this_property": ["Our DFT code, r²SCAN single point, 178 runs (spin-polarised): from 24 s (24 atoms, 192 k-points) to 2.7 min (48 atoms, 96 k-points) on 16 vCPUs, summing to 3.9 h.", "Our DFT code, PBEsol+U single point, 4 runs (24 atoms, spin-polarised): from 8 s (32 k-points) to 24 s (144 k-points) on 16 vCPUs (AMD EPYC), summing to 63 s.", "Our DFT code, PBEsol+U single point, 2 runs (24 atoms, 18 k-points, spin-polarised, light settings): 15 to 19 s each on 4 vCPUs (AMD EPYC).", "Our DFT code, PBEsol+U search for the lowest filling of the orbitals, 2 runs (24 atoms, 12 k-points, spin-polarised, light settings): 16 to 18 s each on 4 vCPUs (AMD EPYC).", "Our DFT code, PBEsol+U relaxation (24 atoms, 60 k-points, spin-polarised, 8 steps): 33 s on 16 vCPUs (AMD EPYC).", "Our DFT code, PBEsol+U single point with band energies, 2 runs (24 atoms, 120 k-points, spin-polarised): 44 s (bands at 106 k-points) and 50 s (bands at 225 k-points) on 16 vCPUs (AMD EPYC).", "Our DFT code, PBEsol+U DFPT permittivity and Born charges with their ground state (24 atoms, 120 k-points, spin-polarised): 23 min on 32 vCPUs (Intel Xeon).", "phonopy, phonon spectrum and thermal properties from given force constants (12 atoms): 6 s on 4 vCPUs (AMD EPYC).", "phonopy, phonon density of states from given force constants (12 atoms): 3 s on 4 vCPUs (AMD EPYC).", "Together these used 75 vCPU-hours."]}}